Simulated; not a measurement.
{"formula": "YRu2", "space_group": "Fd-3m", "property": "orbital make-up of the electronic states", "method": {"name": "r²SCAN, with Löwdin's projections of the states", "program": "our DFT code", "known_error": "In our tests on 61 crystals, our DFT code and VASP agreed within 0.05 eV on a centre and 1 point on a share nine times in ten, but another choice of orbitals often changes a share by 10 to 60% of itself, and typically moves a centre by 0.1 eV, or by 0.3 for an early metal's d and 0.7 for a metal's p."}, "notes": ["Our DFT code projects the states on free atoms' orbitals, made orthogonal by Löwdin's method, and our own script averages over energy, so counts and shares are approximate.", "A shell's centre is the mean energy of the middle 80% of its filled states, over all its element's atoms, and its marks are the means around their 10% and 90% points. Its count includes its share of the bonds, so a formally empty shell has one too.", "Energies are from the Fermi level, and states are counted down to −12 eV, or −17 for Y 4d. A shell may have gaps between its marks, so its centre is a mean and needn't be a level. Weight in a distant band can pull a mark far out, and the centre too.", "Densities of states are of both spins, and are converged to about 5%, except beside narrow peaks and in dips. Those at the Fermi level are averaged over about 0.1 eV, so beside a steep edge they take in its tail.", "The rest of the states lies in shells that aren't named, such as most elements' outer s, or in no orbital, as between the atoms. Most metals' empty p shells aren't projected on, so their neighbours' counts and shares take in part of that weight.", "The d shell of Y is wide enough to take in part of the neighbours' states, so its weight in the filled states and at the Fermi level can be too high."], "caution": "The crystal's structure or ground state is in some doubt; see the notes after the results.", "values": {"filled_shells": {"Y 4d": {"electrons_per_atom": 2.0, "centre_eV": -2.2, "lower_mark_eV": -4.1, "upper_mark_eV": -0.5}, "Ru 4d": {"electrons_per_atom": 7.3, "centre_eV": -2.41, "lower_mark_eV": -4.2, "upper_mark_eV": -0.4}}, "states_at_the_fermi_level_per_eV_per_atom": 0.86, "mean_states_per_eV_per_atom_in_ranges_from_the_fermi_level": {"−1.5 to 0 eV": 1.19, "−0.3 to 0 eV": 1.25, "0 to 0.3 eV": 0.91, "0 to 1.5 eV": 0.82}, "shares_at_the_fermi_level_percent": {"Ru 4d": 86, "Y 4d": 9, "the rest": 6}, "states_at_the_fermi_level_per_eV_per_atom_of_its_element": {"Y 4d": 0.23, "Ru 4d": 1.11}}, "structure": {"origin_choice": 2, "cell": {"a": 7.511}, "sites": [["Y", "8a", 0.125, 0.125, 0.125], ["Ru", "16d", 0.5, 0.5, 0.5]], "relaxed_in": "r²SCAN", "starting_structure": "a calculated one from the Open Quantum Materials Database"}, "ground_state": {"method": "r²SCAN", "program": "our DFT code", "energy_above_hull_meV_per_atom": 27, "magnetic_order": "ferromagnetic", "kind_of_order_is_decided_in_this_method": false}, "notes_on_the_results": {"notes": ["Within 1.5 eV of the Fermi level the density of states, per eV and atom and averaged over about 0.1 eV, is highest (1.57) at −0.30 eV. Within 1.5 eV of the Fermi level it is lowest (0.46) at +0.85 eV.", "The remaining notes are on the crystal's structure and ground state.", "The crystal lies 27 meV per atom above another structure of this formula, one from the Materials Project in space group P6_3/mmc.", "The magnetic order is undecided, since the lowest states are too close to rank with confidence. DFT often gives a metal weak moments that the real one lacks, so this one's may not be real."]}, "run_times": {"this_property": ["Our DFT code, r²SCAN single point with density of states (6 atoms, 8×8×8 k-mesh, 15×15×15 k-mesh for the density of states, spin-polarised): 28 s on 4 vCPUs (AMD EPYC)."]}}